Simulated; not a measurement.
{"formula": "NiPNO5", "space_group": "Pmn2_1", "property": "a calculation that gave no result", "of": {"calculation": "the dielectric response"}, "method": {"name": "the dielectric response, for the crystal as relaxed in r²SCAN+U+rVV10 (U = 2.4 eV on Ni)", "program": "dft"}, "notes": ["Perturbation theory here doesn't take r²SCAN+U+rVV10 with spin. So this calculation moves atoms for the vibrations and the Born charges, and takes the electronic permittivity from HSE06, or failing that from PBEsol. It also repeats the whole in PBEsol, for comparison.", "The remaining notes are on the crystal's structure and ground state.", "In our tests on oxides of divalent Mn or Ni, the gap in r²SCAN with a U was mostly too narrow, by up to 1.8 eV.", "r²SCAN+U+rVV10 can choose the wrong magnetic order, or give one to a crystal that really has none."], "structure": {"cell": {"a": 6.095, "b": 6.977, "c": 5.201}, "sites": [["Ni", "2a", 0, 0.1544, 0], ["P", "2a", 0, 0.88, 0.4922], ["N", "2a", 0, 0.6972, 0.9879], ["O", "2a", 0, 0.0742, 0.3617], ["O", "2a", 0, 0.5656, 0.8687], ["O", "2a", 0, 0.9197, 0.794], ["O", "4b", 0.2042, 0.758, 0.4404]], "relaxed_in": "r²SCAN+U+rVV10 (U = 2.4 eV on Ni)", "starting_structure": "a calculated one from the Alexandria database"}, "ground_state": {"method": "r²SCAN+U+rVV10", "program": "dft", "energy_above_hull_meV_per_atom": 230, "magnetic_order": "antiferromagnetic"}, "notes_on_the_results": {"notes": ["It was stopped before it finished."]}, "run_times": {"this_calculation": ["r²SCAN+U+rVV10 finite-difference Γ-point phonons with their ground state, unfinished (32 atoms, 45 k-points, spin-polarised): 5.0 h on 16 vCPUs (AMD EPYC)."]}}